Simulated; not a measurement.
{"formula": "Rb2ThSe3", "space_group": "C2/m", "property": "electric field gradients and quadrupole couplings", "method": {"name": "r²SCAN+rVV10", "program": "dft", "known_error": "In our tests on 74 crystals, 83 quadrupole couplings of various elements lay typically 10% from the measured ones, and within 25% four times in five, though small ones can be far off."}, "notes": ["The gradients are for atoms at rest. Vzz is the tensor's principal value of largest size. A coupling is the size of eQVzz/h, for the isotope's tabulated quadrupole moment Q (Stone, IAEA, INDC(NDS)-0833, 2021). A site's number counts its element's sites in the structure's order.", "Spin–orbit coupling is left out, which can move the gradients at and beside Th. In our tests it moved some heavy elements' by next to nothing, and Bi's in Bi₂Se₃ by over half.", "We haven't compared a gradient at Th with measurement, so the known error doesn't cover it.", "The remaining notes are on the crystal's structure and ground state.", "The gap in r²SCAN+rVV10 is typically 20 to 30% too narrow, by our tests."], "structure": {"cell": {"a": 7.781, "b": 13.438, "c": 8.299, "beta": 108.33}, "sites": [["Rb", "2a", 0, 0, 0], ["Rb", "2d", 0, 0.5, 0.5], ["Rb", "4g", 0, 0.3476, 0], ["Th", "4h", 0, 0.1681, 0.5], ["Se", "4i", 0.1949, 0, 0.7035], ["Se", "8j", 0.2411, 0.1879, 0.2908]], "relaxed_in": "r²SCAN+rVV10", "starting_structure": "a calculated one from the Alexandria database"}, "values": {"sites": {"Rb1": {"Vzz_1e21_V_per_m2": -6.4, "asymmetry": 0.34, "Vzz_axis": "at 16° to its shortest bond (to Se)", "isotope": "87Rb", "quadrupole_coupling_size_MHz": 20.7, "highest_NQR_line_MHz": 10.5}, "Rb2": {"Vzz_1e21_V_per_m2": 3.69, "asymmetry": 0.18, "Vzz_axis": "at 63° to its shortest bond (to Se)", "isotope": "87Rb", "quadrupole_coupling_size_MHz": 11.9, "highest_NQR_line_MHz": 5.98}, "Rb3": {"Vzz_1e21_V_per_m2": -4.66, "asymmetry": 0.31, "Vzz_axis": "at 40° to its shortest bond (to Se)", "isotope": "87Rb", "quadrupole_coupling_size_MHz": 15.0, "highest_NQR_line_MHz": 7.64}, "Th": {"Vzz_1e21_V_per_m2": 2.54, "asymmetry": 0.6, "isotope": "229Th", "quadrupole_coupling_size_MHz": 191, "highest_NQR_line_MHz": 54.0}, "Se1": {"Vzz_1e21_V_per_m2": -1.49, "asymmetry": 0.13}, "Se2": {"Vzz_1e21_V_per_m2": -1.17, "asymmetry": 0.35}}}, "ground_state": {"method": "r²SCAN+rVV10", "program": "dft", "energy_above_hull_meV_per_atom": 0, "magnetic_order": "none"}, "run_times": {"this_property": ["r²SCAN+rVV10 single point with electric field gradients (12 atoms, 100 k-points): 21 s on 16 vCPUs (Intel Xeon)."]}}